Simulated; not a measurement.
{"formula": "TiCoCu", "space_group": "Cmcm", "property": "orbital make-up of the electronic states", "method": {"name": "r²SCAN, with Löwdin's projections of the states", "program": "our DFT code", "known_error": "In our tests on 61 crystals, our DFT code and VASP agreed within 0.05 eV on a centre and 1 point on a share nine times in ten, but another choice of orbitals often changes a share by 10 to 60% of itself, and typically moves a centre by 0.1 eV, or by 0.3 for an early metal's d and 0.7 for a metal's p."}, "notes": ["Our DFT code projects the states on free atoms' orbitals, made orthogonal by Löwdin's method, and our own script averages over energy, so counts and shares are approximate.", "A shell's centre is the mean energy of the middle 80% of its filled states, over all its element's atoms, and its marks are the means around their 10% and 90% points. Its count includes its share of the bonds, so a formally empty shell has one too.", "Energies are from the Fermi level, and states are counted down to −12 eV, or −17 for Ti 3d. A shell may have gaps between its marks, so its centre is a mean and needn't be a level. Weight in a distant band can pull a mark far out, and the centre too.", "Densities of states are of both spins, and are converged to about 5%, except beside narrow peaks and in dips. Those at the Fermi level are averaged over about 0.1 eV, so beside a steep edge they take in its tail.", "The rest of the states lies in shells that aren't named, such as most elements' outer s, or in no orbital, as between the atoms. Most metals' empty p shells aren't projected on, so their neighbours' counts and shares take in part of that weight.", "The remaining notes are on the crystal's structure and ground state.", "r²SCAN puts the magnetic metals Cr, Fe and Co too low in energy beside many of their compounds, so one that has been made can seem unstable, most of all where that element is among its competing phases.", "r²SCAN can give a metal moments that are too large, or that the real one lacks, and can choose the wrong order."], "caution": "The crystal's structure or ground state is in some doubt; see the notes after the results.", "structure": {"cell": {"a": 3.012, "b": 12.499, "c": 4.002}, "sites": [["Ti", "4c", 0, 0.0887, 0.25], ["Co", "4c", 0, 0.426, 0.25], ["Cu", "4c", 0, 0.7605, 0.25]], "relaxed_in": "r²SCAN", "starting_structure": "a calculated one from the Alexandria database"}, "values": {"filled_shells": {"Ti 3d": {"electrons_per_atom": 3.0, "centre_eV": -2.36, "lower_mark_eV": -4.4, "upper_mark_eV": -0.5}, "Co 3d": {"electrons_per_atom": 7.9, "centre_eV": -2.24, "lower_mark_eV": -3.8, "upper_mark_eV": -0.9}, "Cu 3d": {"electrons_per_atom": 9.7, "centre_eV": -3.33, "lower_mark_eV": -4.5, "upper_mark_eV": -2.1}}, "states_at_the_fermi_level_per_eV_per_atom": 0.28, "mean_states_per_eV_per_atom_in_ranges_from_the_fermi_level": {"−1.5 to 0 eV": 0.8, "−0.3 to 0 eV": 0.43, "0 to 0.3 eV": 0.25, "0 to 1.5 eV": 0.88}, "shares_at_the_fermi_level_percent": {"Ti 3d": 37, "Co 3d": 25, "Cu 3d": 6, "the rest": 32}, "states_at_the_fermi_level_per_eV_per_atom_of_its_element": {"Ti 3d": 0.31, "Co 3d": 0.21, "Cu 3d": 0.053}}, "ground_state": {"method": "r²SCAN", "program": "our DFT code", "energy_above_hull_meV_per_atom": 64, "magnetic_order": "antiferromagnetic"}, "notes_on_the_results": {"notes": ["Within 1.5 eV of the Fermi level the density of states, per eV and atom and averaged over about 0.1 eV, is highest (1.48) at +1.05 eV. Within 1.5 eV of the Fermi level it is lowest (0.24) at +0.10 eV.", "The remaining notes are on the crystal's structure and ground state.", "Learned potentials relaxed some other structures of this formula and put them higher, and DFT didn't calculate them, so one may still be lower."]}, "run_times": {"this_property": ["Our DFT code, r²SCAN single point with density of states (12 atoms, 324 k-points, 2,112-point k-mesh for the density of states, spin-polarised): 63 s on 16 vCPUs (AMD EPYC)."]}}